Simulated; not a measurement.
{"formula": "K2Tl3NpS6", "space_group": "C2/m", "property": "spin–orbit splittings at the band edges", "method": {"name": "r²SCAN with spin–orbit coupling", "program": "dft", "known_error": "In our tests on 11 semiconductors with no atom heavier than tellurium, r²SCAN's split-off energies were typically 5% under the measured ones (in Carrier and Wei, arXiv:cond-mat/0403409), while its gaps are usually too narrow, and its spin splittings have had only one test against measurement (Sakano et al., arXiv:1205.3005)."}, "notes": ["The bands, and so the gap, were made self-consistent with spin–orbit coupling, with no atom moved.", "The crystal has an inversion, which with time reversal keeps every level twofold, so no band's spins are split.", "Coordinates of k are in the reciprocal axes of the conventional cell.", "The remaining notes are on the crystal's structure and ground state.", "Without spin–orbit coupling, a narrow gap in r²SCAN+rVV10 of a compound of Sb, Te, Hg or Tl can be too wide as well as too narrow.", "With spin–orbit coupling a gap in r²SCAN+rVV10 is usually too narrow, so it needn't be nearer the real one than the gap without."], "values": {"r²SCAN_gap_without_the_coupling_eV": 0.72, "r²SCAN_gap_with_the_coupling_eV": 0.53, "valence_top_at": "Γ", "conduction_bottom_at": "near k = (0.42, 0, −0.44)", "valence_spin_splitting_meV": 0, "valence_spin_splitting_coefficient_α_eV_Å": 0, "conduction_spin_splitting_meV": 0, "conduction_spin_splitting_coefficient_α_eV_Å": 0}, "structure": {"cell": {"a": 7.552, "b": 12.926, "c": 7.268, "beta": 109.33}, "sites": [["K", "4g", 0, 0.1651, 0], ["Tl", "2c", 0, 0, 0.5], ["Tl", "4h", 0, 0.3343, 0.5], ["Np", "2b", 0, 0.5, 0], ["S", "4i", 0.3036, 0, 0.2267], ["S", "8j", 0.2056, 0.3653, 0.2091]], "relaxed_in": "r²SCAN+rVV10", "starting_structure": "a calculated one from the Alexandria database"}, "ground_state": {"method": "r²SCAN+rVV10", "program": "dft", "energy_above_hull_meV_per_atom": 137, "magnetic_order": "none"}, "notes_on_the_results": {"notes": ["Without the coupling, the conduction edge at the zone-boundary point k = (0.5, 0.5, −0.5) has three levels within 407 meV. With it, the second pair of levels there lies 572 meV higher than the first, and the third 699 meV higher. The closest fit to one threefold level has a split-off energy of 511 meV. That doesn't count as a value, since they may be unrelated f levels of Np.", "Without the coupling, the valence edge isn't a threefold level that lies clear of the other bands, so it gets no split-off energy."]}, "run_times": {"this_property": ["r²SCAN single point, 2 runs (12 atoms): 18 s (30 k-points) and 44 s (5×5×5 k-mesh) on 4 vCPUs (Intel Xeon).", "r²SCAN single point with band energies, 2 runs (12 atoms, 80 k-points): 12 s (bands at 31 k-points) and 28 s (bands at 147 k-points) on 16 vCPUs (Intel Xeon).", "r²SCAN+SOC single point with band energies (12 atoms, 60 k-points, with a search for the band edges over many further k-points): 3.6 min on 16 vCPUs (AMD EPYC).", "Together these used 73 vCPU-minutes."]}}